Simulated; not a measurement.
{"formula": "NiRhF6", "space_group": "P312", "property": "band gap", "method": {"name": "HSE06, without phonons or spin–orbit coupling", "program": "dft", "known_error": "In our tests on 44 magnetic insulators of 3d metals, HSE06 missed the measured gap, mostly an edge of absorption, by 0.7 eV on average, and was usually too wide."}, "notes": ["The least direct gap is taken within one spin.", "HSE06's band edges were sought on its k-mesh, at points where the ground state's bands lie at or near their edges, and where its own levels pointed to a narrower gap. So a place that symmetry doesn't fix is usually taken from those bands, and is only rough.", "HSE06 can hold up moments and open a false gap in a compound that is really a metal, as many with one d electron or a mixed valence are.", "An atomic sphere holds only a third to three quarters of a 4d or 5d ion's spin.", "Coordinates of k are in the reciprocal axes of the conventional cell.", "The remaining notes are on the crystal's structure and ground state.", "r²SCAN+U can choose the wrong magnetic order, or give one to a crystal that really has none."], "caution": "The crystal's structure or ground state is in some doubt; see the notes after the results.", "values": {"band_gap_eV": 1.97, "gap_type": "indirect", "valence_top_at": "A", "conduction_bottom_at": "M", "least_direct_gap_eV": 2.06, "least_direct_gap_at": "near k = (0.33, 0.33, 0.17)", "sizes_of_the_largest_moments_within_atomic_spheres_μB": {"Ni": 1.77, "Rh": 0.64}}, "structure": {"cell": {"a": 4.813, "c": 4.571}, "sites": [["Ni", "1a", 0, 0, 0], ["Rh", "1d", "1/3", "2/3", 0.5], ["F", "6l", 0.0095, 0.3442, 0.2526]], "relaxed_in": "r²SCAN+U (U = 2.4 eV on Ni)", "starting_structure": "a calculated one from the Alexandria database"}, "ground_state": {"method": "r²SCAN+U", "program": "dft", "energy_above_hull_meV_per_atom": 15, "band_gap_eV": 0.35, "magnetic_order": "ferromagnetic"}, "notes_on_the_results": {"notes": ["Both edges belong to the minority spin.", "The remaining notes are on the crystal's structure and ground state.", "The crystal lies 15 meV per atom above another structure of this formula, one from the Materials Project in space group R-3.", "The ground state leaves out spin–orbit coupling, which is strong on Rh, and can change or remove the moments, and with them the order and any gap."]}, "run_times": {"this_property": ["HSE06 single point (8 atoms, 96 k-points, spin-polarised): 15 s on 16 vCPUs (AMD EPYC)."]}}